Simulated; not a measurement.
{"formula": "PdAu", "space_group": "Pmma", "property": "electric field gradients and quadrupole couplings", "method": {"name": "r²SCAN", "program": "our DFT code", "known_error": "These runs use's own PAW data, which differ from the ground state's."}, "notes": ["The gradients are for atoms at rest. Vzz is the tensor's principal value of largest size. A coupling is the size of eQVzz/h, for the isotope's tabulated quadrupole moment Q (Stone, IAEA, INDC(NDS)-0833, 2021).", "Spin–orbit coupling is left out, which can move the gradients at and beside Au. In our tests it moved some heavy elements' by next to nothing, and Bi's in Bi₂Se₃ by over half."], "caution": "Some of these results are doubtful; see the notes after them.", "values": {"sites": {"Pd": {"Vzz_1e21_V_per_m2": -0.7, "asymmetry": 0.85, "isotope": "105Pd", "quadrupole_coupling_size_MHz": 11.2, "highest_NQR_line_MHz": 3.02}, "Au": {"Vzz_1e21_V_per_m2": 1.2, "asymmetry": 0.86, "Vzz_axis": "along a", "isotope": "197Au", "quadrupole_coupling_size_MHz": 15.9, "highest_NQR_line_MHz": 8.87}}}, "structure": {"cell": {"a": 4.71, "b": 2.846, "c": 4.844}, "sites": [["Pd", "2e", 0.25, 0, 0.1764], ["Au", "2f", 0.25, 0.5, 0.6795]], "relaxed_in": "r²SCAN", "starting_structure": "a calculated one from the Alexandria database"}, "ground_state": {"method": "r²SCAN", "program": "our DFT code", "energy_above_hull_meV_per_atom": 28, "magnetic_order": "none"}, "notes_on_the_results": {"notes": ["By Löwdin's projections in our DFT code, Au's d orbitals hold 9.74 electrons, and dxy + dx²−y² − (dxz + dyz)/2 − dz² is −0.02, with z along the axis of Vzz. These counts move charge from anions to cations, so they compare only between sites with like neighbours, and to about 0.03 electron. A positive imbalance makes Vzz more positive, but uneven p orbitals, which aren't counted, often outweigh it.", "The gradient at Pd is what is left of large parts that cancel. In our repeats of gradients over 0.3 × 10²¹ V/m² that passed our other checks, our DFT code's and VASP's sizes differed by over a quarter at 3 of 36 sites of Pd.", "The gradient at Au is less sure than the known error says. Those of linear gold(I) were 11 to 38% too small, and those of square-planar gold(III) up to 1.9 mm/s off, most of all where the measured one is near zero.", "At Pd, a coarser mesh of k-points may change the gradient by up to a quarter, or by 0.04 × 10²¹ V/m² where it is small.", "Where the asymmetry is near 1, Vzz's sign and axis say little.", "The remaining notes are on the crystal's structure and ground state.", "The crystal lies 28 meV per atom above another structure of this formula, one from our own calculations in space group I4_1/amd."]}, "run_times": {"this_property": ["Our DFT code, r²SCAN single point with electric field gradients (4 atoms, 15,232 k-points): 42 s on 16 vCPUs (Intel Xeon).", "Our DFT code, r²SCAN single point with electric field gradients on a coarser k-mesh as a check (4 atoms, 5,760 k-points): 2.1 min on 4 vCPUs (Intel Xeon).", "Our DFT code, r²SCAN single point (4 atoms, 3,200 k-points): 33 s on 4 vCPUs (AMD EPYC).", "Together these used 22 vCPU-minutes."]}}